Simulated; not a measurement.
{"formula": "Rb3Li2AuF9", "space_group": "P-3m1", "property": "Bader charges", "method": {"name": "r²SCAN, with Bader's analysis of the density", "program": "our DFT code", "known_error": "In our tests on over 100 crystals, our DFT code's and VASP's mean charges of an element differed by 0.01 e in the median, and by about 0.3 e at most, in perchlorates, where our DFT code's match a calculation with all the electrons."}, "notes": ["Sites are numbered by element in the order of the structure's list, and are given only where an element's atoms differ by 0.05 e or more.", "A range is over the atoms of one site, which the magnetic order or its distortion makes unlike.", "A Bader charge is not an oxidation state: in a salt it's usually smaller, and in an alloy it also counts how the atoms share the space.", "Our own script averages the atoms' charges, and gives any maximum of the density on a bond between two like atoms of a non-metal or metalloid to those atoms.", "The values leave out spin–orbit coupling.", "The remaining notes are on the crystal's structure and ground state.", "r²SCAN can choose the wrong magnetic order, or give one to a crystal that really has none."], "caution": "The crystal's structure or ground state is in some doubt; see the notes after the results.", "values": {"mean_charges_e": {"Rb": 0.91, "Li": 0.92, "Au": 1.84, "F": -0.71}, "charges_of_unlike_sites_e": {"F1": -0.89, "F2": {"from": -0.64, "to": -0.58}}, "mean_basin_volumes_Å3": {"Rb": 23.5, "Li": 3.3, "Au": 12.7, "F": 15.3}}, "structure": {"cell": {"a": 5.91, "c": 7.518}, "sites": [["Rb", "1a", 0, 0, 0], ["Rb", "2d", "1/3", "2/3", 0.3097], ["Li", "2d", "1/3", "2/3", 0.907], ["Au", "1b", 0, 0, 0.5], ["F", "3e", 0.5, 0, 0], ["F", "6i", 0.1606, 0.8394, 0.6537]], "relaxed_in": "r²SCAN", "starting_structure": "a calculated one from the Alexandria database"}, "ground_state": {"method": "r²SCAN", "program": "our DFT code", "energy_above_hull_meV_per_atom": 30, "magnetic_order": "antiferromagnetic"}, "notes_on_the_results": {"notes": ["The remaining notes are on the crystal's structure and ground state.", "A distortion to a lower symmetry strains the crystal by up to 0.4% and shifts atoms by up to 0.09 Å, which is averaged out in the structure that is given.", "Without a U, the gap in r²SCAN of a compound with moments on an open d shell can be several times too narrow."]}, "run_times": {"this_property": ["Our DFT code, r²SCAN single point with Bader charges (30 atoms, 96 k-points, spin-polarised): 82 s on 16 vCPUs (Intel Xeon)."]}}